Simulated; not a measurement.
{"formula": "Cs2KFeF6", "space_group": "Fm-3m", "property": "magnetic ground state among collinear orders", "method": {"name": "r²SCAN+U (U = 2.5 eV on Fe)", "program": "dft", "known_error": "On oxides and halides with a U in our tests, it told rightly whether a magnet has a net moment or is an antiferromagnet in 158 of 184, missed measured ordered moments by 0.3 μB on average, and gave an order to 10 of 11 that really have none. Its competing phases and elements may have used one too. Put on one zero, their energies agreed within 0.13 meV per atom in nine of ten, but about one magnetic run in fifty ended in another state."}, "notes": ["The moments are spins alone, and a site's is that within a sphere whose radius is about 0.4 of its atom's shortest bond.", "In our tests on five chlorides and bromides, the gap in r²SCAN with a U was up to 1.5 eV too narrow. We have tested no fluoride, whose gap may be several eV too narrow."], "caution": "Some of these results are doubtful; see the notes after them.", "structure": {"cell": {"a": 9.044}, "sites": [["Cs", "8c", 0.25, 0.25, 0.25], ["K", "4a", 0, 0, 0], ["Fe", "4b", 0.5, 0.5, 0.5], ["F", "24e", 0.2844, 0, 0]], "relaxed_in": "r²SCAN+U (U = 2.5 eV on Fe)", "starting_structure": "a calculated one from the Materials Project"}, "values": {"magnetic_order": "ferromagnetic", "kind_of_order_is_decided_in_this_method": false, "net_moment_μB_per_formula_unit": 5.0, "magnetisation_T": 0.32, "site_moments_μB": {"Fe": 4.1, "F": 0.09}, "list_of_orders": [{"order": "spins opposed in half of the Fe–Fe pairs at 6.40 Å", "energy_meV_per_magnetic_atom": -0.2}, {"order": "spins opposed in 2/3 of the Fe–Fe pairs at 6.40 Å", "energy_meV_per_magnetic_atom": 0.0}, {"order": "parallel spins", "energy_meV_per_magnetic_atom": 0}, {"order": "no moments", "energy_meV_per_magnetic_atom": 3540}]}, "ground_state": {"method": "r²SCAN+U", "program": "dft", "energy_above_hull_meV_per_atom": 0}, "notes_on_the_results": {"notes": ["By their coarse meshes of k-points, the list's energies can be several meV off.", "The lowest orders that were compared lie within 1 meV per magnetic atom of each other, so in this method the crystal would order only below about 10 K, if at all, unless other pairs of spins couple more strongly.", "The magnetic order is undecided, since the lowest states are too close to rank with confidence. One of them has opposed spins and no net moment, and the values are for another.", "No state is clearly lower than this one, of those found from four collinear starts. The list's distances and energies, per Fe, are from rougher runs with fewer k-points, on the structure relaxed from parallel spins. With the full k-points, and relaxed only where that promised a gain, the best other state lies 0.2 meV per Fe lower. That is so slight that parallel spins are shown by convention. The gap depends on the order: in r²SCAN+U and on the same k-points, another state, with opposed spins and no net moment, has a gap that is 0.09 eV wider. In the list, the state at +3540 is a metal."]}}